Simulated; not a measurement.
{"formula": "Ni4RhGa5", "space_group": "P4/mmm", "property": "orbital make-up of the electronic states", "method": {"name": "r²SCAN, with Löwdin's projections of the states", "program": "our DFT code", "known_error": "In our tests on 61 crystals, our DFT code and VASP agreed within 0.05 eV on a centre and 1 point on a share nine times in ten, but another choice of orbitals often changes a share by 10 to 60% of itself, and typically moves a centre by 0.1 eV, or by 0.3 for an early metal's d and 0.7 for a metal's p."}, "notes": ["Our DFT code projects the states on free atoms' orbitals, made orthogonal by Löwdin's method, and our own script averages over energy, so counts and shares are approximate.", "A shell's centre is the mean energy of the middle 80% of its filled states, over all its element's atoms, and its marks are the means around their 10% and 90% points. Its count includes its share of the bonds, so a formally empty shell has one too.", "Energies are from the Fermi level, and states are counted down to −12 eV, or −17 for Ga 4s and Ga 4p. A shell may have gaps between its marks, so its centre is a mean and needn't be a level. Weight in a distant band can pull a mark far out, and the centre too.", "Densities of states are of both spins, and are converged to about 5%, except beside narrow peaks and in dips. Those at the Fermi level are averaged over about 0.1 eV, so beside a steep edge they take in its tail.", "The rest of the states lies in shells that aren't named, such as most elements' outer s, or in no orbital, as between the atoms. Most metals' empty p shells aren't projected on, so their neighbours' counts and shares take in part of that weight."], "structure": {"cell": {"a": 2.908, "c": 14.492}, "sites": [["Ni", "2g", 0, 0, 0.2062], ["Ni", "2g", 0, 0, 0.4023], ["Rh", "1a", 0, 0, 0], ["Ga", "1d", 0.5, 0.5, 0.5], ["Ga", "2h", 0.5, 0.5, 0.1091], ["Ga", "2h", 0.5, 0.5, 0.3045]], "relaxed_in": "r²SCAN", "starting_structure": "a calculated one from the Alexandria database"}, "values": {"filled_shells": {"Ni 3d": {"electrons_per_atom": 8.9, "centre_eV": -2.2, "lower_mark_eV": -3.9, "upper_mark_eV": -1.0}, "Rh 4d": {"electrons_per_atom": 8.4, "centre_eV": -3.13, "lower_mark_eV": -5.7, "upper_mark_eV": -1.4}, "Ga 4s": {"electrons_per_atom": 1.0, "centre_eV": -7.96, "lower_mark_eV": -10.9, "upper_mark_eV": -4.4}, "Ga 4p": {"electrons_per_atom": 2.3, "centre_eV": -4.81, "lower_mark_eV": -9.3, "upper_mark_eV": -1.4}}, "states_at_the_fermi_level_per_eV_per_atom": 0.39, "mean_states_per_eV_per_atom_in_ranges_from_the_fermi_level": {"−1.5 to 0 eV": 0.56, "−0.3 to 0 eV": 0.46, "0 to 0.3 eV": 0.33, "0 to 1.5 eV": 0.29}, "shares_at_the_fermi_level_percent": {"Ni 3d": 51, "Ga 4p": 27, "Rh 4d": 10, "Ga 4s": 6, "the rest": 6}, "states_at_the_fermi_level_per_eV_per_atom_of_its_element": {"Ni 3d": 0.49, "Rh 4d": 0.39, "Ga 4s": 0.044, "Ga 4p": 0.21}}, "ground_state": {"method": "r²SCAN", "program": "our DFT code", "energy_above_hull_meV_per_atom": 43, "magnetic_order": "none"}, "notes_on_the_results": {"notes": ["Within 1.5 eV of the Fermi level the density of states, per eV and atom and averaged over about 0.1 eV, is highest (1.62) at the lower end of that range. Within 1.5 eV of the Fermi level it is lowest (0.21) at the upper end of that range."]}, "run_times": {"this_property": ["Our DFT code, r²SCAN single point with density of states (10 atoms, 432 k-points, 2,645-point k-mesh for the density of states): 19 s on 16 vCPUs (AMD EPYC)."]}}